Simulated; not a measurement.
{"formula": "Cu2ZnSiSe4", "space_group": "I-4", "property": "relaxed structure and formation energy", "method": {"name": "r²SCAN", "program": "dft", "known_error": "On compounds other than oxides and halides in our tests, it missed measured formation enthalpies by 0.06 eV per atom and volumes by 1.6% on average. Its competing phases and elements may have used one too. Put on one zero, their energies agreed within 0.13 meV per atom in nine of ten, but about one magnetic run in fifty ended in another state."}, "notes": ["A learned potential took the relaxation's first steps, and DFT finished it. No distortion of lower symmetry was looked for, except any that an order of spins or orbitals brings, so the crystal may be unstable against one.", "The hull is built from a list of measured and predicted phases of these elements, in the same method. Most of those were relaxed by a learned potential and then loosely by DFT, which in a few left the potential's cell as it was.", "In our tests the cohesive energies of 22 transition metals missed by 0.4 eV per atom on average, and a compound carries its elements' errors in proportion.", "A label such as Cu1 counts that element's sites, in the structure's order.", "The formation energy is relative to fcc Cu, hcp Zn, diamond Si and trigonal Se.", "The relaxed crystal is itself among the listed phases, one from the Materials Project.", "r²SCAN puts Cu's and Ag's filled d levels too high, so such a compound's gap is typically 0.6 to 1.1 eV too narrow, and can close."], "structure": {"cell": {"a": 5.56, "c": 10.938}, "sites": [["Cu", "2a", 0, 0, 0], ["Cu", "2c", 0, 0.5, 0.25], ["Zn", "2b", 0, 0, 0.5], ["Si", "2d", 0, 0.5, 0.75], ["Se", "8g", 0.2368, 0.2553, 0.8709]], "relaxed_in": "r²SCAN", "before_relaxation": {"source": "a calculated one from the Materials Project", "space_group": "I-4", "cell": {"a": 5.619, "c": 11.11}, "sites": [["Cu", "2a", 0, 0, 0], ["Cu", "2c", 0, 0.5, 0.25], ["Zn", "2b", 0, 0, 0.5], ["Si", "2d", 0, 0.5, 0.75], ["Se", "8g", 0.2363, 0.2545, 0.8708]]}}, "values": {"formation_energy_eV_per_atom": -0.493, "energy_above_hull_meV_per_atom": 0, "cohesive_energy_eV_per_atom": 3.5, "band_gap_eV": 1.12, "gap_is_direct": true, "least_direct_gap_eV": 1.12, "density_g_per_cm3": 5.27, "volume_Å3_per_atom": 21.13, "magnetic_order": "none", "dimensions_of_bonding": 3, "is_polar": false, "nearest_neighbours_Å": {"Si–Se": 2.31, "Cu–Se": 2.4, "Zn–Se": 2.45}, "neighbours": {"Cu1": "4 Se at 2.40 Å [CuSe₄ tetrahedron]", "Cu2": "4 Se at 2.43 Å [CuSe₄ tetrahedron, angles 107 to 114°]", "Zn": "4 Se at 2.45 Å [ZnSe₄ tetrahedron]", "Si": "4 Se at 2.31 Å [SiSe₄ tetrahedron]", "Se": "1 Si at 2.31 Å, 2 Cu at 2.40 and 2.43 Å and 1 Zn at 2.45 Å"}, "shortest_distances_of_other_pairs_Å": {"Cu–Cu": 3.9, "Cu–Zn": 3.9, "Cu–Si": 3.9, "Zn–Si": 3.9}, "lowest_mixture_of_other_formulas": [{"formula": "Cu3SiSe4", "space_group": "I-42m", "share_of_atoms": 0.571, "formation_energy_eV_per_atom": -0.36, "structure_is_from": "OQMD"}, {"formula": "ZnSe", "space_group": "F-43m", "share_of_atoms": 0.25, "formation_energy_eV_per_atom": -0.851, "structure_is_from": "the Materials Project"}, {"formula": "SiSe2", "space_group": "P2_1/c", "share_of_atoms": 0.134, "formation_energy_eV_per_atom": -0.526, "structure_is_by_analogy": true}, {"formula": "Cu4Si", "space_group": "P2_13", "share_of_atoms": 0.045, "formation_energy_eV_per_atom": -0.081, "structure_is_from": "our own calculations"}], "energy_above_that_mixture_meV_per_atom": 0}, "measured": ["Measured on Cu2ZnSiSe4 (Pmn21): band gap 2.35 eV (roughly, a direct gap, at room temperature, by electrolyte electroreflectance, on a single crystal).", "Measured on Cu2ZnSiSe4 (wurtz-stannite, Pmn21): band gap 2.2 eV (indirect, E parallel to c, extrapolated to 0 K).", "Measured on Cu2ZnSiSe4 (Pmn21): density 5.25 g/cm³.", "Measured on Cu2ZnSiSe4 (orthorhombic, Pmn21): density 5.22 g/cm³.", "Measured on Cu2ZnSiSe4 (wurtz-stannite, Pmn21): smallest direct gap 2.35 eV (300 K)."], "notes_on_the_results": {"notes": ["Through its 4 Se, each Cu shares corners with 4 Cu (Cu–Se–Cu 108°), 4 Zn and 4 Si. Through its 4 Se, Zn shares corners with 8 Cu and 4 Si. Through its 4 Se, Si shares corners with 8 Cu and 4 Zn.", "The SiSe₂ in the mixture lies 9 meV per atom below a measured form, which is in space group Ibam (COD 2107125).", "Another structure of this formula, one from the Materials Project in space group Pmn2_1, lies 4 meV per atom above the crystal, which counts as a tie, and has nearly the same volume.", "No moments survive from a start with parallel spins.", "The band gap is direct, at Γ."]}, "run_times": {"relaxation_and_ground_state": ["The learned potential PET-MAD, first guess at the structure, which DFT may not use (8 atoms): 11 s on 4 vCPUs (AMD EPYC).", "r²SCAN single point, 2 runs (8 atoms): 7 s (4×4×4 k-mesh, spin-polarised) and 10 s (245 k-points) on 4 vCPUs (AMD EPYC).", "r²SCAN relaxation (8 atoms, 4×4×4 k-mesh, 4 steps): 13 s on 4 vCPUs (AMD EPYC).", "r²SCAN single point with band energies, 2 runs (8 atoms, 4×4×4 k-mesh): 8 s (bands at 3 k-points) and 20 s (bands at 80 k-points) on 4 vCPUs (AMD EPYC).", "Together these used 4.6 vCPU-minutes."]}}